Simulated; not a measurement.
{"formula": "DyVB4", "space_group": "Pbam", "property": "Bader charges", "method": {"name": "r²SCAN, with Bader's analysis of the density", "program": "our DFT code", "known_error": "In our tests on ten compounds of lanthanides with 4f in the core, our DFT code's charge on the lanthanide was 0.03 to 0.08 e higher than VASP's, and no other element's differed by more."}, "notes": ["Sites are numbered by element in the order of the structure's list, and are given only where an element's atoms differ by 0.05 e or more.", "A Bader charge is not an oxidation state: in a salt it's usually smaller, and in an alloy it also counts how the atoms share the space.", "Our own script averages the atoms' charges, and gives any maximum of the density on a bond between two like atoms of a non-metal or metalloid to those atoms.", "Electrons between the atoms, as in an electride, count as an atom's unless the density has a maximum there.", "The remaining notes are on the crystal's structure and ground state.", "Dy is calculated as trivalent, with its 4f electrons held in the core, so their moment and levels are left out. Its PAW file is pslibrary's, regenerated with an added f projector that was set by agreement with VASP."], "values": {"mean_charges_e": {"Dy": 1.63, "V": 1.14, "B": -0.69}, "charges_of_unlike_sites_e": {"B1": -0.68, "B2": -0.77, "B3": -0.65, "B4": -0.67}, "mean_basin_volumes_Å3": {"Dy": 13.5, "V": 9.1, "B": 9.3}}, "structure": {"cell": {"a": 5.997, "b": 11.607, "c": 3.435}, "sites": [["Dy", "4g", 0.124, 0.1515, 0], ["V", "4g", 0.1268, 0.4173, 0], ["B", "4h", 0.0234, 0.6918, 0.5], ["B", "4h", 0.1146, 0.5473, 0.5], ["B", "4h", 0.1362, 0.9675, 0.5], ["B", "4h", 0.2145, 0.8146, 0.5]], "relaxed_in": "r²SCAN", "starting_structure": "a calculated one from the Materials Project"}, "ground_state": {"method": "r²SCAN", "program": "our DFT code", "energy_above_hull_meV_per_atom": 0, "magnetic_order_without_4f_moments": "none"}, "run_times": {"this_property": ["Our DFT code, r²SCAN single point with Bader charges (24 atoms, 360 k-points): 20 s on 16 vCPUs (AMD EPYC)."]}}